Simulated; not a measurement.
{"formula": "Ca2ZnAsN", "space_group": "P2_1/m", "property": "lattice thermal conductivity", "of": {"temperature_K": 600}, "method": {"name": "the phonons' Boltzmann equation with three-phonon, four-phonon and isotope scattering, and wave-like tunnelling between branches, on forces from r²SCAN", "program": "The DFT code, phono3py 4.13 and FourPhonon 1.3, with our own scripts for the force constants", "known_error": "In our test of r²SCAN near 300 K on 7 crystals with such strongly damped phonons, it was typically a factor of 1.4 from the measured value, and mostly too low."}, "notes": ["The crystal is taken as perfectly ordered, and any mixing of its elements on one kind of site, as in a solid solution, would usually lower the conductivity, and greatly if their masses differ widely.", "The conductivity is a mean over directions, for the perfect lattice as it is at 0 K, whether or not that survives to this temperature.", "The force constants were fitted to the forces in 142 randomly displaced supercells, with Born charges found by perturbation theory with r²SCAN.", "The strongest bonds set the cubic forces' share, which says little of a loosely held atom.", "The carriers' medians are weighted by the heat that each mode carries, and that of the free path needn't be the product of the other two. These medians follow whichever modes still carry the heat, so more scattering can raise them.", "Branches are counted from the lowest at each wavevector.", "The phonons' mesh has 945 wavevectors, and a listed mode's share of the heat is that of all its equivalent wavevectors together. The modes nearest Γ also stand for the longer waves that the mesh misses, so their shares, and those of the lowest frequencies, depend on the mesh.", "Tunnelling between branches is in the conductivity, and is left out of the shares of the heat and of the medians.", "An element's sites are numbered in the order in which the structure lists them.", "Wavevectors q are in the reciprocal axes of the conventional cell."], "caution": "Some of these results are doubtful; see the notes after them.", "structure": {"cell": {"a": 6.676, "b": 3.842, "c": 7.996, "beta": 107.52}, "sites": [["Ca", "2e", 0.1767, 0.25, 0.3725], ["Ca", "2e", 0.191, 0.25, 0.9661], ["Zn", "2e", 0.5339, 0.25, 0.7497], ["As", "2e", 0.6931, 0.25, 0.3034], ["N", "2e", 0.8327, 0.25, 0.8286]], "relaxed_in": "r²SCAN", "starting_structure": "a calculated one from the Alexandria database"}, "values": {"conductivity_W_per_m_K": 2.1, "conductivity_by_axis_W_per_m_K": {"a": 2.0, "b": 2.7, "c": 1.5}, "principal_conductivities_W_per_m_K": [1.5, 2.1, 2.7], "isotopically_pure_conductivity_W_per_m_K": 2.1, "conductivity_in_100_nm_grains_W_per_m_K": 1.6, "conductivity_by_axis_within_one_100_nm_grain_W_per_m_K": {"a": 1.5, "b": 2.2, "c": 1.1}, "frequency_below_which_heat_is_carried_in_100_nm_grains_cm-1": {"50%": 64, "90%": 193}, "percent_of_heat_by_the_lowest_three_branches_in_100_nm_grains": 68, "lattice_thermal_diffusivity_mm2_per_s": 1.0, "isochoric_heat_capacity_MJ_per_m3_K": 2.05, "heat_carriers": {"median_free_path_nm": 20, "median_speed_km_per_s": 2.9, "median_lifetime_ps": 6.0, "percent_of_heat_capacity_that_carries_half_the_heat": 0.61}, "frequency_below_which_heat_is_carried_cm-1": {"50%": 50, "90%": 159}, "percent_of_heat_by_frequency_cm-1": {"0 to 25": 11, "25 to 50": 39, "50 to 75": 19, "75 to 100": 13, "100 to 125": 4, "125 to 150": 3, "150 to 175": 2, "175 to 200": 1, "200 to 225": 1, "225 to 250": 1, "over 250": 5}, "percent_of_heat_by_branch": {"1": 22, "2": 29, "3": 25, "4": 4, "5": 3, "6": 2, "7 to 30": 16}, "modes_that_carry_the_most_heat": [{"branch": 3, "at": "q = (0, 0, 1/7)", "equivalent_wavevectors": 2, "frequency_cm-1": 32, "speed_km_per_s": 5.0, "lifetime_ps": 28, "percent_of_heat": 3.1}, {"branch": 3, "at": "q = (0, 1/15, 0)", "equivalent_wavevectors": 2, "frequency_cm-1": 36, "speed_km_per_s": 6.1, "lifetime_ps": 19, "percent_of_heat": 3.1}, {"branch": 3, "at": "q = (1/9, 0, −1/7)", "equivalent_wavevectors": 2, "frequency_cm-1": 35, "speed_km_per_s": 4.8, "lifetime_ps": 28, "percent_of_heat": 2.9}, {"branch": 2, "at": "q = (0, 1/15, 1/7)", "equivalent_wavevectors": 4, "frequency_cm-1": 29, "speed_km_per_s": 3.3, "lifetime_ps": 34, "percent_of_heat": 2.8}, {"branch": 1, "at": "q = (1/9, 0, 0)", "equivalent_wavevectors": 2, "frequency_cm-1": 17, "speed_km_per_s": 2.9, "lifetime_ps": 75, "percent_of_heat": 2.6}, {"branch": 2, "at": "q = (1/9, 1/15, −1/7)", "equivalent_wavevectors": 4, "frequency_cm-1": 30, "speed_km_per_s": 3.1, "lifetime_ps": 31, "percent_of_heat": 2.3}, {"branch": 3, "at": "q = (1/9, 0, 0)", "equivalent_wavevectors": 2, "frequency_cm-1": 32, "speed_km_per_s": 5.5, "lifetime_ps": 17, "percent_of_heat": 2.2}, {"branch": 2, "at": "q = (0, 1/15, 0)", "equivalent_wavevectors": 2, "frequency_cm-1": 21, "speed_km_per_s": 3.7, "lifetime_ps": 34, "percent_of_heat": 2.1}], "heat_capacity_weighted_anharmonic_linewidth_percent_of_frequency": 4.8, "cubic_forces_at_classical_thermal_displacements_percent_of_harmonic": 27, "four_phonon_percent_of_heat_carrying_phonons_scattering": 10, "tunnelling_percent_of_conductivity": 12}, "ground_state": {"method": "r²SCAN", "program": "dft", "energy_above_hull_meV_per_atom": 0, "magnetic_order": "none"}, "notes_on_the_results": {"notes": ["The direction of the lowest principal value lies 5° from c.", "The conductivity would be 12% higher without four-phonon scattering, and unchanged in the relaxation-time approximation.", "Our own correction for the longest sound waves, which phono3py's mesh samples poorly, gives 13% of the conductivity.", "The grains' walls are taken to scatter every phonon. The conductivity in grains includes 0.25 W/(m K) of tunnelling, which was calculated again with the walls' scattering added to the modes' widths. The values by axis within one grain include tunnelling.", "Tunnelling isn't calculated again for the mean values without four-phonon scattering and with one isotope of each element, but is held at 0.25 W/(m K).", "By the fitted force constants, the lowest optical mode at Γ is 72 cm⁻¹, with 59% of its kinetic energy on Zn, 23% on Ca (18% on Ca1) and 15% on As; and the lowest mode of the waves that double the cell, at q = (0, 0, 1/2), is 50 cm⁻¹, moving the atoms mostly along a, with 37% of its kinetic energy on Zn, 30% on As and 27% on Ca (18% on Ca2). A mode can be low because its atoms are heavy, so these shares needn't show which atom is held most loosely.", "At 600 K its phonons are strongly damped. Heat then also shifts their frequencies, which is left out, and can change the value by a third or more.", "A separate calculation of its harmonic spectrum, by frozen waves, found no imaginary mode at its own wavevectors.", "The remaining notes are on the crystal's structure and ground state.", "At its size, the gap in r²SCAN is typically 20 to 40% too narrow, by our tests, and can be under half the real one."]}, "run_times": {"this_property": ["Drawing of randomly displaced supercells: 2 s on 4 vCPUs (AMD EPYC).", "r²SCAN single point, 98 runs: from 6 s (40 atoms, 12 k-points) to 22 s (50 atoms, 18 k-points) on 16 vCPUs (AMD EPYC), summing to 19 min.", "r²SCAN single point, 48 runs: from 15 s (30 atoms, 10 k-points) to 28 s (30 atoms, 12 k-points) on 4 vCPUs (AMD EPYC), summing to 17 min.", "r²SCAN DFPT permittivity and Born charges with their ground state (10 atoms, 120 k-points, 504-point k-mesh for the density and further k-points of its own for the field's response): 2.5 min on 16 vCPUs (AMD EPYC).", "phono3py and FourPhonon, phonon Boltzmann transport with three-phonon scattering and randomly sampled four-phonon processes, after a fit of force constants to given forces (10 atoms, 945 three-phonon q-points): 5.4 min on 16 vCPUs (Intel Xeon).", "Together these used 8.2 vCPU-hours."]}}